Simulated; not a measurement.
{"formula": "C16H24N6O8", "space_group": "P-1", "property": "orbital make-up of the electronic states", "method": {"name": "r²SCAN+rVV10, with Löwdin's projections of the states", "program": "our DFT code", "known_error": "In our tests on 61 crystals, our DFT code and VASP agreed within 0.05 eV on a centre and 1 point on a share nine times in ten, but another choice of orbitals often changes a share by 10 to 60% of itself, and typically moves a centre by 0.1 eV, or by 0.3 for an early metal's d and 0.7 for a metal's p."}, "notes": ["Our DFT code projects the states on free atoms' orbitals, made orthogonal by Löwdin's method, and our own script averages over energy, so counts and shares are approximate.", "A shell's centre is the mean energy of the middle 80% of its filled states, over all its element's atoms, and its marks are the means around their 10% and 90% points. Its count includes its share of the bonds, so a formally empty shell has one too.", "What a shell has below the lowest energy that is counted, as in the 2s bands of N, O and F, is left out, so its count can be short.", "Energies are from the valence-band top, and states are counted down to −12 eV. A shell may have gaps between its marks, so its centre is a mean and needn't be a level. Weight in a distant band can pull a mark far out, and the centre too.", "The shares of the highest filled and the lowest empty state are means over any states that are degenerate with them. Those within 0.3 eV can differ, since a flatter band nearby can outweigh that state.", "The rest of the states lies in shells that aren't named, such as most elements' outer s, or in no orbital, as between the atoms.", "The remaining notes are on the crystal's structure and ground state.", "In a crystal of molecules, the gap in r²SCAN+rVV10 was typically 35 to 45% narrower than by G₀W₀ in our tests."], "structure": {"cell": {"a": 4.465, "b": 9.26, "c": 11.164, "alpha": 78.4, "beta": 84.73, "gamma": 87.23}, "sites": [["C", "2i", 0.052, 0.0938, 0.2569], ["C", "2i", 0.0872, 0.0209, 0.0491], ["C", "2i", 0.1196, 0.9438, 0.8435], ["C", "2i", 0.2458, 0.5228, 0.1227], ["C", "2i", 0.3021, 0.2582, 0.5573], ["C", "2i", 0.3938, 0.352, 0.64], ["C", "2i", 0.4044, 0.6765, 0.2711], ["C", "2i", 0.4169, 0.549, 0.2211], ["H", "2i", 0.0491, 0.3845, 0.9864], ["H", "2i", 0.0459, 0.8183, 0.5835], ["H", "2i", 0.12, 0.5469, 0.5858], ["H", "2i", 0.1981, 0.1862, 0.22], ["H", "2i", 0.1886, 0.0005, 0.301], ["H", "2i", 0.224, 0.1165, 0.0086], ["H", "2i", 0.2454, 0.9303, 0.0812], ["H", "2i", 0.2629, 0.0376, 0.8047], ["H", "2i", 0.2695, 0.8499, 0.8774], ["H", "2i", 0.2861, 0.9496, 0.5996], ["H", "2i", 0.2648, 0.7742, 0.2476], ["H", "2i", 0.2989, 0.7751, 0.6828], ["O", "2i", 0.0766, 0.6376, 0.0787], ["O", "2i", 0.105, 0.3113, 0.485], ["O", "2i", 0.2595, 0.4055, 0.0857], ["O", "2i", 0.4263, 0.1328, 0.5662], ["N", "2i", 0.16, 0.8614, 0.6455], ["N", "2i", 0.2769, 0.4897, 0.6413], ["N", "2i", 0.3873, 0.5526, 0.724]], "relaxed_in": "r²SCAN+rVV10", "starting_structure": "a measured one from the Crystallography Open Database"}, "values": {"filled_shells": {"C 2p": {"electrons_per_atom": 2.6, "centre_eV": -4.58, "lower_mark_eV": -9.3, "upper_mark_eV": -1.0}, "H 1s": {"electrons_per_atom": 0.6, "centre_eV": -5.4, "lower_mark_eV": -9.5, "upper_mark_eV": -1.9}, "O 2p": {"electrons_per_atom": 4.7, "centre_eV": -3.04, "lower_mark_eV": -7.4, "upper_mark_eV": -0.3}, "N 2p": {"electrons_per_atom": 3.5, "centre_eV": -5.34, "lower_mark_eV": -9.2, "upper_mark_eV": -0.8}}, "shares_within_0.3_eV_of_the_valence_band_top_percent": {"O 2p": 74, "C 2p": 14, "N 2p": 10, "the rest": 2}, "shares_within_0.3_eV_of_the_conduction_band_bottom_percent": {"C 2p": 39, "N 2p": 35, "O 2p": 20, "the rest": 5}, "shares_of_the_highest_filled_state_percent": {"O 2p": 87, "N 2p": 6, "C 2p": 5, "the rest": 2}, "shares_of_the_lowest_empty_state_percent": {"C 2p": 51, "O 2p": 23, "N 2p": 21, "the rest": 5}}, "ground_state": {"method": "r²SCAN+rVV10", "program": "our DFT code", "energy_above_hull_meV_per_atom": 155, "magnetic_order": "none"}, "run_times": {"this_property": ["Our DFT code, r²SCAN+rVV10 single point with density of states (54 atoms, 54 k-points, 390-point k-mesh for the density of states): 90 s on 16 vCPUs (AMD EPYC)."]}}